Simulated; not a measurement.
{"material": "amorphous As₃₅Ge₁₅Si₇Te₄₃", "family": "chalcogenide glasses", "design": {"Ge": 15, "As": 35, "Sb": 0, "Si": 7, "Ga": 0, "chalcogens": {"Te": 100}}, "nominal_atomic_percent": {"As": 35, "Ge": 15, "Si": 7, "Te": 43.0}, "method": "A learned potential (a NEP fitted to r²SCAN-D3) cooled 16 melts of about 400 atoms from 1400 K at 0.5 K/ps in LAMMPS. The melts were cooled under 0.1 GPa, which was then released. The densities and neighbours are the potential's, at 300 K, over the 16 that stayed amorphous. The mean coordination counts an atom's neighbours, which lie within 1.18 times the sum of the covalent radii. The neighbours are counted in the same way. The rest are means over small cells, which the potential quenched faster. r²SCAN-D3 in the DFT code relaxed the atoms without spin, in a cell whose volume the potential had set, and HSE06 was run on the result. A gap lies between a cell's highest filled and lowest empty levels at Γ. The gap without tail states leaves about four orbitals per hundred atoms out of each band. The formation energy is from the elements' crystals, with no correction. The quench is many orders of magnitude faster than any real melt's, and the glass has no hydrogen or pores, so a deposited film may be denser or lighter. This composition may crystallise or unmix when it is really melted. In tests r²SCAN-D3 lowered the potential's resting cells by 20 to 75 meV/atom, so the potential's structures are approximate.", "check_against_measurements": {"summary": "This method's density was compared with 44 bulk chalcogenide glasses. It was 5% low on average and 12% low at worst, and a change between any two was off by 4.4% (root mean square). Between like glasses of one series it did no better than keeping the volume of an atom constant. The error follows the composition, for a reason that is unchecked. Ge–As–Se glasses with at most 25% Ge and at least 60% Se were 6 to 10% too light and GeS₂ 12%, while selenides with 33 to 40% Ge were within 2%, glasses with Ga within about 3%, and tellurides 0 to 5% too light. The number density is the same quantity over the known mean mass, so it has the same errors. No deposited film was compared, and nor was any gap, formation energy or coordination number.", "properties": {"density": {"bar": "met", "least_change_taken_as_resolved": "13%"}, "number density": {"bar": "met", "least_change_taken_as_resolved": "13%"}}}, "density_g_per_cm3": {"mean": 4.95, "standard_error": 0.01}, "atoms_per_nm3": {"mean": 31.727, "standard_error": 0.064}, "mean_coordination": {"mean": 2.847, "standard_error": 0.006}, "formation_energy_ev_per_atom": {"mean": 0.077, "standard_error": 0.003}, "r2scan_gap_ev": {"mean": 0.522, "standard_error": 0.065}, "r2scan_gap_without_tail_states_ev": {"mean": 1.077, "standard_error": 0.037}, "hse06_gap_ev": {"mean": 0.767, "standard_error": 0.081}, "hse06_gap_without_tail_states_ev": {"mean": 1.41, "standard_error": 0.04}, "each_glass_density_g_per_cm3": [4.912, 4.933, 4.904, 4.962, 4.907, 5.017, 4.995, 5.006, 4.963, 4.921, 4.915, 4.945, 4.923, 4.989, 4.907, 4.996], "neighbours": {"As": {"As": {"number": 1.324, "distance_angstrom": 2.51}, "Ge": {"number": 0.493, "distance_angstrom": 2.503}, "Si": {"number": 0.392, "distance_angstrom": 2.403}, "Te": {"number": 0.836, "distance_angstrom": 2.67}}, "Ge": {"As": {"number": 1.151, "distance_angstrom": 2.503}, "Ge": {"number": 0.204, "distance_angstrom": 2.529}, "Si": {"number": 0.042, "distance_angstrom": 2.427}, "Te": {"number": 2.509, "distance_angstrom": 2.663}}, "Si": {"As": {"number": 1.96, "distance_angstrom": 2.403}, "Ge": {"number": 0.089, "distance_angstrom": 2.427}, "Si": {"number": 0.067, "distance_angstrom": 2.36}, "Te": {"number": 1.886, "distance_angstrom": 2.542}}, "Te": {"As": {"number": 0.68, "distance_angstrom": 2.67}, "Ge": {"number": 0.875, "distance_angstrom": 2.663}, "Si": {"number": 0.307, "distance_angstrom": 2.542}, "Te": {"number": 0.265, "distance_angstrom": 2.898}}}, "small_cells": {"asked": 6, "relaxed": 6, "with_hse06": 6, "whose_relaxation_ended_early": 0, "with_crystalline_order": 0}, "run_times": ["a learned potential's quench at 0.5 K/ps in LAMMPS, 4 melts to a run, 4 runs (400 atoms): 4,292 to 7,811 s each on 4 vCPUs (AMD EPYC, Intel Xeon).", "a learned potential's quench of 6 small cells in LAMMPS (80 atoms): 217 s on 4 vCPUs (AMD EPYC).", "r²SCAN-D3 relaxation, 6 runs (79 to 81 atoms): 116 to 327 s each on 16 vCPUs (AMD EPYC, Intel Xeon).", "r²SCAN-D3 single point, 6 runs (79 to 81 atoms): 9 to 27 s each on 16 vCPUs (AMD EPYC, Intel Xeon).", "HSE06 single point, 6 runs (79 to 81 atoms): 25 to 77 s each on 16 vCPUs (AMD EPYC, Intel Xeon)."]}